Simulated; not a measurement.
{"formula": "ZnMnTa2O8", "space_group": "C2", "property": "magnetic ground state among collinear orders", "method": {"name": "r²SCAN+U (U = 1.7 eV on Mn)", "program": "dft", "known_error": "On oxides and halides with a U in our tests, it told rightly whether a magnet has a net moment or is an antiferromagnet in 158 of 184, missed measured ordered moments by 0.3 μB on average, and gave an order to 10 of 11 that really have none. Its competing phases and elements may have used any of our builds. Put on one zero, their energies agreed within 0.13 meV per atom in nine of ten, but about one magnetic run in fifty ended in another state."}, "notes": ["The moments are spins alone, and a site's is that within a sphere whose radius is about 0.4 of its atom's shortest bond.", "A label such as Mn1 counts that element's sites, in the structure's order.", "The values with spin–orbit coupling rest on a further run, with no atom moved and the spins started along c. All the others leave it out.", "In our tests on oxides, the gap in r²SCAN with a U missed measured ones by 0.5 eV on average, and was about as often too wide as too narrow."], "caution": "Some of these results are doubtful; see the notes after them.", "structure": {"cell": {"a": 19.65, "b": 5.599, "c": 4.931, "beta": 105.39}, "sites": [["Zn", "4c", 0.242, 0, 0.2231], ["Mn", "2a", 0, 0.9615, 0], ["Mn", "2b", 0, 0.6627, 0.5], ["Ta", "4c", 0.1248, 0.5047, 0.103], ["Ta", "4c", 0.1214, 0.123, 0.5951], ["O", "4c", 0.0543, 0.7081, 0.2311], ["O", "4c", 0.0539, 0.9176, 0.733], ["O", "4c", 0.0594, 0.188, 0.2158], ["O", "4c", 0.0606, 0.4441, 0.72], ["O", "4c", 0.1694, 0.416, 0.4886], ["O", "4c", 0.1694, 0.2137, 0.9844], ["O", "4c", 0.1874, 0.9359, 0.516], ["O", "4c", 0.1926, 0.6946, 1.028]], "relaxed_in": "r²SCAN+U (U = 1.7 eV on Mn)", "starting_structure": "a calculated one from the Materials Project"}, "values": {"magnetic_order": "ferromagnetic", "kind_of_order_is_decided_in_this_method": false, "net_moment_μB_per_formula_unit": 3.0, "magnetisation_T": 0.27, "site_moments_μB": {"Mn1": 2.56, "Mn2": 2.55}, "with_spin_orbit": {"sizes_of_spin_moments_μB": {"Mn": 2.56}, "net_spin_moment_μB_per_formula_unit": 3.0}, "without_it_on_the_same_k_points": {"sizes_of_spin_moments_μB": {"Mn": 2.56}, "net_spin_moment_μB_per_formula_unit": 3.0}, "list_of_orders": [{"order": "spins opposed in none of the Mn1–Mn2 pairs at 2.98 Å, all at 4.64 Å and half at 9.54 Å", "energy_meV_per_magnetic_atom": -0.5}, {"order": "parallel spins", "energy_meV_per_magnetic_atom": 0}, {"order": "spins opposed in none of the Mn1–Mn2 pairs at 2.98 Å, none at 4.64 Å and all at 9.54 Å", "energy_meV_per_magnetic_atom": 0.0}, {"order": "spins opposed in half of the Mn1–Mn2 pairs at 2.98 Å, half at 4.64 Å and none at 9.54 Å", "energy_meV_per_magnetic_atom": 2.2}, {"order": "spins opposed in all of the Mn1–Mn2 pairs at 2.98 Å, none at 4.64 Å and half at 9.54 Å", "energy_meV_per_magnetic_atom": 4.8}]}, "ground_state": {"method": "r²SCAN+U", "program": "dft", "energy_above_hull_meV_per_atom": 70}, "notes_on_the_results": {"notes": ["By their coarse meshes of k-points, the list's energies can be several meV off.", "The crystal's relaxation moved far from the starting structure.", "The magnetic order is undecided, since the lowest states are too close to rank with confidence. One of them has opposed spins and no net moment, and the values are for another.", "No state is clearly lower than this one, of those found from 17 collinear starts. The list's distances and energies, per Mn, are from rougher runs with fewer k-points, on the structure relaxed from parallel spins. With the full k-points, and relaxed only where that promised a gain, the best other state lies 0.5 meV per Mn lower. That is so slight that parallel spins are shown by convention. The gap depends on the order: in r²SCAN+U and on the same k-points, another state, with opposed spins and no net moment, has a gap that is 0.08 eV wider. The list leaves out further states, from +2.2 up."]}}